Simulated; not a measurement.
{"series": "The resistance of the (32-54) twin boundary in hcp conductors", "what_changes": "the conductor, and with it any crystal structure and the boundary's lowest form, such as which element lies on its plane", "about": "These values are gathered from the members' own records, and the series may have further members that aren't given here. A pair of members is compared in the methods that have both. The methods disagree on it if two put it in opposite orders, each by more than any stated margin, and it's otherwise too close to tell if one is within that margin. Signs are counted likewise. A percentage is null where the mean size is within the margin. Agreement between methods doesn't show that they're right.", "quantities": [{"quantity": "the specific resistance at 300 K, in fΩ m²", "methods_and_checks": [{"for": ["Co (hcp)"], "about": "The resistance leaves out the perfect crystals' ballistic one. In a magnet each spin's resistance is found alone, and the two are combined in parallel. This method missed its lab check. As a share of what measured polycrystals show for each boundary crossed, which is itself uncertain by up to twofold, the median resistance of clean coincidence boundaries was about 90% in Al, 20% in Cu and 20% in Ni. Against less certain measurements it was about 50% in Au and 80% in Mo. Aluminium's coherent twin resisted 9 times as much as in its one measurement, in each of two programs. Earlier studies by this method missed too, as real boundaries in bulk metals resisted more than the calculated ones."}, {"for": ["Ru (hcp)"], "about": "Landauer transmission from plane-wave DFT, in r²SCAN, PBEsol and LAK (the meta-GGA of Lebeda, Aschebrock and Kümmel), across one flat, ordered boundary that r²SCAN relaxed from potentials' proposals. The resistance leaves out the perfect crystals' ballistic one. This method missed its lab check. As a share of what measured polycrystals show for each boundary crossed, which is itself uncertain by up to twofold, the median resistance of clean coincidence boundaries was about 90% in Al, 20% in Cu and 20% in Ni. Against less certain measurements it was about 50% in Au and 80% in Mo. Aluminium's coherent twin resisted 9 times as much as in its one measurement, in each of two programs. Earlier studies by this method missed too, as real boundaries in bulk metals resisted more than the calculated ones."}], "members": [{"member": "Co (hcp)"}, {"member": "Ru (hcp)", "r²SCAN": 0.627, "PBEsol": 0.628, "LAK": 0.634}]}]}